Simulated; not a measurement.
{"formula": "MgV2O4", "space_group": "P-1", "property": "effective masses", "method": {"name": "r²SCAN+U without spin–orbit coupling or phonons, as the bare bands' conductivity masses, averaged over each edge's carriers at 300 K", "program": "The DFT code and BoltzTraP2 26.3.1"}, "notes": ["A carrier's mass is the harmonic mean over directions.", "The distance to the next band is the least at one k-point, among the states within 0.1 eV of the edge.", "The moments are held in their order, which a real crystal may have lost at 300 K. Another order, even of nearly the same energy, can halve or double a heavy mass.", "These masses can depend strongly on the U, and with the same U two codes differed by a quarter in one of our tests. Real carriers in such a crystal may hop as small polarons, which are left out.", "The remaining notes are on the crystal's structure and ground state.", "In our tests on oxides, the gap in r²SCAN with a U missed measured ones by 0.5 eV on average, and was about as often too wide as too narrow.", "r²SCAN+U can choose the wrong magnetic order, or give one to a crystal that really has none.", "With a U, an order of the d orbitals can distort a crystal far more than it really does."], "caution": "Some of these results are doubtful; see the notes after them.", "values": {"electron_mass_mₑ": 3.5, "electron_masses_by_direction_mₑ": {"at 20° from [011]": 2.4, "at 21° from a": 3.5, "at 14° from [101]": 6.1}, "electron_density_of_states_mass_mₑ": 3.4, "effective_density_of_conduction_states_at_300_K_per_cm3": 1.6e+20, "distance_to_the_next_conduction_band_of_its_spin_eV": 0.56, "hole_mass_mₑ": 4.4, "hole_masses_by_direction_mₑ": {"at 11° from [1−10]": 1.8, "at 16° from the normal to the ab plane": 12, "at 29° from [11−1]": 31}, "hole_density_of_states_mass_mₑ": 7.6, "effective_density_of_valence_states_at_300_K_per_cm3": 5.2e+20, "distance_to_the_next_valence_band_of_its_spin_eV": 0.13}, "structure": {"cell": {"a": 2.959, "b": 5.135, "c": 5.189, "alpha": 103.39, "beta": 105.72, "gamma": 90.68}, "sites": [["Mg", "1a", 0, 0, 0], ["V", "2i", 0.2359, 0.7339, 0.4615], ["O", "2i", 0.142, 0.3515, 0.2966], ["O", "2i", 0.3748, 0.1062, 0.7409]], "relaxed_in": "r²SCAN+U (U = 1 eV on V)", "starting_structure": "a calculated one from the Materials Project"}, "ground_state": {"method": "r²SCAN+U", "program": "dft", "energy_above_hull_meV_per_atom": 57, "magnetic_order": "antiferromagnetic"}, "notes_on_the_results": {"notes": ["The gap of these bands, 1.06 eV, is well under HSE06's, 2.52, but HSE06 can overstate the gaps of such compounds, so either may be the nearer.", "The magnetic cell is twice as large as the crystal's primitive cell. That folds the bands, so the next band can be the same one, brought from another wavevector.", "The remaining notes are on the crystal's structure and ground state.", "The crystal's relaxation began in space group C2/m with 7 atoms in the primitive cell, and didn't keep that symmetry.", "The crystal lies 57 meV per atom above another structure of this formula, one from the Materials Project in space group I4_1/a."], "on_the_method": {"known_error": "We have no test on magnets or on bands as narrow as its electrons' and holes', whose masses depend strongly on the functional and the U, and whose real carriers often hop as small polarons."}}, "run_times": {"this_property": ["r²SCAN+U single point with band energies, 4 runs (14 atoms, 288 k-points, spin-polarised): from 19 s (bands at 197 k-points) to 35 s (bands at 297 k-points) on 16 vCPUs (AMD EPYC), summing to 1.9 min.", "BoltzTraP2, band interpolation and Boltzmann transport (14 atoms, 10 bands, 454 irreducible k-points): 6 s on 4 vCPUs (AMD EPYC).", "Together these used 31 vCPU-minutes."]}}